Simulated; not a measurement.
{"formula": "Tl2WCl2F4", "space_group": "C2/m", "property": "effective masses", "method": {"name": "r²SCAN+U without spin–orbit coupling or phonons, as the bare bands' conductivity masses, averaged over each edge's carriers at 300 K", "program": "The DFT code and BoltzTraP2 26.3.1"}, "notes": ["A carrier's mass is the harmonic mean over directions.", "The distance to the next band is the least at one k-point, among the states within 0.1 eV of the edge.", "Spin–orbit coupling on its heavy atoms can change the masses markedly.", "The moments are held in their order, which a real crystal may have lost at 300 K. Another order, even of nearly the same energy, can halve or double a heavy mass.", "Values are capped at 50 mₑ. A heavier mass is only rough, and the interpolation's noise can make it far too light.", "These masses can depend strongly on the U, and with the same U two codes differed by a quarter in one of our tests. Real carriers in such a crystal may hop as small polarons, which are left out.", "The remaining notes are on the crystal's structure and ground state.", "The gap in r²SCAN+U may be too narrow, but a U on Mo or W can also open a gap in a crystal that is really a metal.", "The magnetic orders were compared without spin–orbit coupling, which is strong on W, and can change which is lowest.", "r²SCAN+U can choose the wrong magnetic order, or give one to a crystal that really has none."], "caution": "Some of these results are doubtful; see the notes after them.", "values": {"electron_mass_mₑ": 16, "electron_masses_by_direction_mₑ": {"along b": 5.6, "at 15° from c": "over 50", "at 15° from the normal to the bc plane": "over 50"}, "electron_density_of_states_mass_mₑ": 12, "effective_density_of_conduction_states_at_300_K_per_cm3": 1e+21, "distance_to_the_next_conduction_band_of_its_spin_eV": 0.6, "hole_mass_mₑ": 4.6, "hole_masses_by_direction_mₑ": {"along b": 1.7, "along c": 18, "normal to the bc plane": "over 50"}, "hole_density_of_states_mass_mₑ": 6.3, "effective_density_of_valence_states_at_300_K_per_cm3": 4e+20, "distance_to_the_next_valence_band_of_its_spin_eV": 0.06}, "structure": {"cell": {"a": 11.736, "b": 6.206, "c": 5.237, "beta": 94.13}, "sites": [["Tl", "4i", 0.3548, 0, 0.3389], ["W", "2a", 0, 0, 0], ["Cl", "4i", 0.1866, 0, 0.8192], ["F", "8j", 0.0534, 0.2263, 0.238]], "relaxed_in": "r²SCAN+U (U = 3 eV on W)", "starting_structure": "a calculated one from the Alexandria database"}, "ground_state": {"method": "r²SCAN+U", "program": "dft", "energy_above_hull_meV_per_atom": 0, "magnetic_order": "antiferromagnetic", "kind_of_order_is_decided_in_this_method": false}, "notes_on_the_results": {"notes": ["Electrons: 5.56 mₑ along b, 98 at 15° from c and 380 at 15° from the normal to the bc plane, with a harmonic mean of 15.6. Their density-of-states mass, with all bands and valleys, is 12.0 mₑ. At the edge's own wavevector, the next band of its spin lies 0.79 eV higher. Among the states within 0.1 eV of the edge, that vertical distance falls to about 0.60 eV.", "Holes: 1.67 mₑ along b, 18.4 along c and 280 normal to the bc plane, with a harmonic mean of 4.58. Their density-of-states mass, with all bands and valleys, is 6.35 mₑ. At the edge's own wavevector, the next band of its spin lies 0.29 eV lower. Among the states within 0.1 eV of the edge, that vertical distance falls to about 0.06 eV.", "The magnetic cell is twice as large as the crystal's primitive cell. That folds the bands, so the next band can be the same one, brought from another wavevector.", "The remaining notes are on the crystal's structure and ground state.", "The lowest calculated mixture of competing phases rests on the fitted energy of W, with which that metal's compounds are usually off by 0.1 eV for each of its atoms, and seldom by over 0.3. Alloys and other metal-rich compounds of W are left out in r²SCAN+U, and one of them might lower the mixture.", "The magnetic order is undecided, since the lowest states are too close to rank with confidence.", "The gap depends on the order: in r²SCAN+U and on the same k-points, another state, with a net moment of 2.0 μB per formula unit, has a gap that is 0.10 eV narrower."], "on_the_method": {"known_error": "We have no test on magnets or on bands as narrow as its electrons' and holes', whose masses depend strongly on the functional and the U, and whose real carriers often hop as small polarons."}}, "run_times": {"this_property": ["r²SCAN+U single point with band energies, 5 runs (18 atoms, 96 k-points, spin-polarised): from 35 s (bands at 48 k-points) to 1.7 min (bands at 257 k-points) on 16 vCPUs (Intel Xeon), summing to 6.8 min.", "BoltzTraP2, band interpolation and Boltzmann transport (18 atoms, 6 bands, 558 irreducible k-points): 4 s on 4 vCPUs (AMD EPYC).", "Together these used 1.8 vCPU-hours."]}}